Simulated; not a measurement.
{"formula": "K8Li3Cr4O16", "space_group": "P1", "property": "relaxed structure and formation energy", "method": {"name": "r²SCAN+U (U = 1 eV on Cr)", "program": "dft", "known_error": "On oxides and halides with a U in our tests, it missed measured formation enthalpies by 0.03 eV per atom and volumes by 1% on average. Its competing phases and elements may have used any of our builds. Put on one zero, their energies agreed within 0.13 meV per atom in nine of ten, but about one magnetic run in fifty ended in another state."}, "notes": ["A learned potential took the relaxation's first steps, and DFT finished it. No distortion of lower symmetry was looked for, except any that an order of spins or orbitals brings, so the crystal may be unstable against one.", "The hull is built from a list of measured and predicted phases of these elements, in the same method. Most of those were relaxed by a learned potential and then loosely by DFT, which in a few left the potential's cell as it was.", "The energies of the metals with a U, and of O₂, F₂ and Cl₂, each have a shift that is fitted to measured formation enthalpies.", "The states at the Fermi level are averaged over about 0.1 eV.", "A label such as K1 counts that element's sites, in the structure's order.", "The formation energy is relative to bcc K, bcc Li, Cr's fitted energy and O₂'s fitted energy.", "r²SCAN+U can choose the wrong magnetic order, or give one to a crystal that really has none."], "caution": "Some of these results are doubtful; see the notes after them.", "values": {"formation_energy_eV_per_atom": -2.039, "energy_above_hull_meV_per_atom": 39, "band_gap_eV": 0.0, "states_at_fermi_level_per_eV_per_atom": 0.29, "unenhanced_sommerfeld_coefficient_mJ_per_K2_per_mol_of_atoms": 0.68, "density_g_per_cm3": 2.7, "volume_Å3_per_atom": 15.83, "magnetic_order": "ferromagnetic", "kind_of_order_is_decided_in_this_method": false, "net_moment_μB_per_formula_unit": 3.0, "dimensions_of_bonding": 3, "is_polar": true, "nearest_neighbours_Å": {"Cr–O": 1.64, "Li–O": 1.86, "K–O": 2.58}, "neighbours": {"K1": "7 O at 2.71 to 2.99 Å [1 more O at 3.58 Å]", "K2": "8 O (7 at 2.75 to 2.97 and 1 at 3.46 Å), 2 Cr at 3.22 and 3.34 Å and 1 Li at 3.28 Å [1 more O at 3.71 Å]", "K3": "7 O (6 at 2.67 to 2.93 and 1 at 3.32 Å) [1 more O at 3.67 Å]", "K4": "6 O at 2.58 to 3.11 Å and 1 Li at 3.10 Å [2 more O at 3.54 to 3.62 Å]", "K5": "7 O at 2.67 to 3.23 Å and 1 Li at 3.23 Å [1 more O at 3.78 Å]", "K6": "8 O at 2.58 to 3.35 Å and 1 Li at 2.99 Å [1 more O at 3.95 Å]", "K7": "8 O (7 at 2.79 to 2.93 and 1 at 3.33 Å), 1 Li at 2.98 Å and 1 Cr at 3.12 Å", "K8": "7 O at 2.66 to 3.05 Å and 1 Li at 3.06 Å [1 more O at 3.46 Å]", "Li1, Li2 and Li3": "4 O at 1.86 to 2.12 Å [LiO₄, with angles of 79 to 130°]", "Cr1, Cr2 and Cr4": "4 O at 1.66 to 1.73 Å [CrO₄ tetrahedron, angles 104 to 117°]", "Cr3": "4 O at 1.64 to 1.67 Å [CrO₄ tetrahedron, angles 106 to 112°]", "O1 and O15": "1 Cr at 1.66 to 1.68 Å and 4 K at 2.58 to 3.22 Å", "O2, O3 and O7": "1 Cr at 1.70 to 1.72 Å, 1 Li at 1.86 to 2.03 Å and 4 K at 2.73 to 3.23 Å", "O4 and O5": "1 Cr at 1.69 to 1.70 Å, 1 Li at 1.87 to 1.88 Å and 3 K (2 at 2.58 to 2.75 and 1 at 3.33 to 3.46 Å)", "O6 and O12": "1 Cr at 1.65 to 1.70 Å, 1 Li at 1.90 to 2.08 Å and 3 K at 2.67 to 3.05 Å", "O8 and O16": "1 Cr at 1.66 to 1.69 Å and 5 K at 2.69 to 3.11 Å", "O9": "1 Cr at 1.67 Å, 1 Li at 2.09 Å and 4 K at 2.80 to 3.01 Å", "O10": "1 Cr at 1.67 Å and 5 K (3 at 2.69 to 2.90 and 2 at 3.32 to 3.35 Å)", "O11": "1 Cr at 1.73 Å, 2 Li at 1.89 and 2.12 Å and 2 K at 2.71 and 2.81 Å", "O13": "1 Cr at 1.64 Å and 3 K (1 at 2.58, 1 at 2.75 and 1 at 2.93 Å)", "O14": "1 Cr at 1.72 Å, 2 Li at 1.89 and 2.07 Å and 2 K at 2.72 and 2.93 Å"}, "shortest_distances_of_other_pairs_Å": {"Li–Cr": 2.53, "Li–Li": 2.58, "K–K": 3.49}, "lowest_mixture_of_other_formulas": [{"formula": "K2CrO4", "space_group": "Pnma", "share_of_atoms": 0.497, "formation_energy_eV_per_atom": -2.085, "structure_is_from": "the Materials Project"}, {"formula": "K3CrO4", "space_group": "Pnma", "share_of_atoms": 0.31, "formation_energy_eV_per_atom": -2.002, "structure_is_from": "Alexandria"}, {"formula": "Li2O", "space_group": "Fm-3m", "share_of_atoms": 0.116, "formation_energy_eV_per_atom": -2.031, "structure_is_from": "the Materials Project"}, {"formula": "LiCrO2", "space_group": "R-3m", "share_of_atoms": 0.077, "formation_energy_eV_per_atom": -2.41, "structure_is_from": "the Materials Project"}], "energy_above_that_mixture_meV_per_atom": 39}, "structure": {"cell": {"a": 5.616, "b": 7.997, "c": 10.958, "alpha": 93.79, "beta": 91.84, "gamma": 89.77}, "sites": [["K", "1a", 0, 0, 0], ["K", "1a", 0.0051, 0.4953, 0.8136], ["K", "1a", 0.0239, 0.2381, 0.3655], ["K", "1a", 0.0349, 0.7088, 0.4929], ["K", "1a", 0.4792, 0.8271, 0.8044], ["K", "1a", 0.5179, 0.2719, 0.9679], ["K", "1a", 0.527, 0.0053, 0.4846], ["K", "1a", 0.5405, 0.5098, 0.3011], ["Li", "1a", 0.4062, 0.236, 0.6985], ["Li", "1a", 0.5843, 0.7226, 0.0808], ["Li", "1a", 0.9524, 0.7909, 0.2217], ["Cr", "1a", 0.0737, 0.5197, 0.1071], ["Cr", "1a", 0.4632, 0.9917, 0.2003], ["Cr", "1a", 0.5665, 0.489, 0.6004], ["Cr", "1a", 0.9619, 0.0345, 0.7018], ["O", "1a", 0.0263, 0.0267, 0.5529], ["O", "1a", 0.0462, 0.5547, 0.2625], ["O", "1a", 0.1563, 0.1603, 0.7868], ["O", "1a", 0.174, 0.9671, 0.2345], ["O", "1a", 0.3645, 0.5468, 0.0757], ["O", "1a", 0.4001, 0.3405, 0.5294], ["O", "1a", 0.4881, 0.9547, 0.0446], ["O", "1a", 0.5009, 0.6765, 0.5526], ["O", "1a", 0.5148, 0.4811, 0.7494], ["O", "1a", 0.5678, 0.1748, 0.2603], ["O", "1a", 0.6315, 0.8341, 0.2607], ["O", "1a", 0.6784, 0.1012, 0.7268], ["O", "1a", 0.8459, 0.4462, 0.5736], ["O", "1a", 0.9069, 0.6778, 0.0472], ["O", "1a", 0.975, 0.3374, 0.0433], ["O", "1a", 0.9877, 0.8367, 0.7464]], "relaxed_in": "r²SCAN+U (U = 1 eV on Cr)", "before_relaxation": {"source": "a calculated one from the Alexandria database", "space_group": "P1", "cell": {"a": 5.751, "b": 8.129, "c": 11.221, "alpha": 94, "beta": 92.56, "gamma": 90.07}, "sites": [["K", "1a", 0, 0, 0], ["K", "1a", 0.0015, 0.4933, 0.8148], ["K", "1a", 0.0168, 0.2323, 0.3643], ["K", "1a", 0.0287, 0.7102, 0.4932], ["K", "1a", 0.4798, 0.8343, 0.8066], ["K", "1a", 0.5086, 0.2746, 0.9747], ["K", "1a", 0.5266, 0.0058, 0.4869], ["K", "1a", 0.5287, 0.511, 0.2977], ["Li", "1a", 0.4135, 0.2339, 0.7027], ["Li", "1a", 0.5709, 0.7239, 0.0828], ["Li", "1a", 0.9444, 0.7936, 0.2214], ["Cr", "1a", 0.0589, 0.5212, 0.1077], ["Cr", "1a", 0.4586, 0.9932, 0.2031], ["Cr", "1a", 0.5584, 0.4906, 0.6008], ["Cr", "1a", 0.9651, 0.0345, 0.7021], ["O", "1a", 0.021, 0.024, 0.5524], ["O", "1a", 0.0359, 0.5547, 0.2625], ["O", "1a", 0.1607, 0.1633, 0.7868], ["O", "1a", 0.1692, 0.9693, 0.2333], ["O", "1a", 0.3488, 0.5474, 0.0762], ["O", "1a", 0.3931, 0.3406, 0.5332], ["O", "1a", 0.4839, 0.9586, 0.0484], ["O", "1a", 0.4882, 0.6738, 0.5509], ["O", "1a", 0.5171, 0.4863, 0.7483], ["O", "1a", 0.5613, 0.1757, 0.2685], ["O", "1a", 0.6247, 0.8345, 0.2625], ["O", "1a", 0.6823, 0.1005, 0.7273], ["O", "1a", 0.8336, 0.4514, 0.5734], ["O", "1a", 0.8923, 0.6802, 0.0499], ["O", "1a", 0.9607, 0.3394, 0.0402], ["O", "1a", 0.9954, 0.8364, 0.7472]]}}, "notes_on_the_results": {"notes": ["Through its 4 O, Li1 shares an edge with 1 Cr, and corners with 2 Cr. Through their 4 O, Li2 and Li3 each share edges with 1 Li and 1 Cr, and corners with 2 Cr. Through their 4 O, Cr1 and Cr2 each share an edge with 1 Li, and corners with 2 Li. Through its 4 O, Cr3 shares an edge with 1 Li. Through its 4 O, Cr4 shares corners with 2 Li. That count leaves out K.", "No other structure of this formula was found to lie lower.", "The magnetic order is undecided, since the lowest states are too close to rank with confidence.", "Occupations of the d shells' natural orbitals, out of 1 for each spin, with U = 1 eV on Cr: Cr1, majority 0.95, 0.44, 0.43, 0.41, 0.38 and minority 0.39, 0.38, 0.37, 0.34, 0.27; Cr2, majority 0.95, 0.44, 0.43, 0.42, 0.38 and minority 0.39, 0.38, 0.37, 0.34, 0.27; Cr3, majority 0.56, 0.45, 0.44 × 2, 0.43 and minority 0.44, 0.43 × 2, 0.40, 0.38; Cr4, majority 0.88, 0.43 × 2, 0.42, 0.39 and minority 0.39 × 2, 0.38, 0.35, 0.29.", "The electrons with a U may settle in several states, and this is the lowest that a search found in this cell.", "Any gap is under 0.05 eV. Its Fermi level lies about 0.3 eV above a gap of about 2.2 eV, with 3 electrons between them for every 31 atoms.", "The crystal comes out as a metal with its U, which suits insulators: a U favours moments, and an order of charges or orbitals that would open a gap can be missed."]}, "run_times": {"relaxation_and_ground_state": ["The learned potential PET-OMat, first guess at the structure, which DFT may not use (31 atoms): 15 s on 4 vCPUs (AMD EPYC).", "r²SCAN+U single point, 61 runs: from 21 s (31 atoms, 36 k-points, spin-polarised, light settings) to 31 min (62 atoms, 120 k-points, spin-polarised) on 16 vCPUs, summing to 3.2 h.", "r²SCAN+U search for the lowest filling of the orbitals, 2 runs (31 atoms, 6 k-points, spin-polarised, light settings): 37 s to 25 min each on 4 vCPUs (Intel Xeon).", "r²SCAN+U relaxation, 11 runs (spin-polarised): from 3.2 min (31 atoms, 36 k-points, 10 steps) to 19 min (62 atoms, 48 k-points, 10 steps) on 16 vCPUs, summing to 1.9 h.", "r²SCAN+U relaxation, 2 runs (62 atoms, spin-polarised): 36 min (48 k-points, 4 steps) and 73 min (50 k-points, 5 steps) on 32 vCPUs (Intel Xeon).", "r²SCAN+U single point, 2 runs (62 atoms, spin-polarised): 21 min (108 k-points) and 84 min (100 k-points) on 32 vCPUs (Intel Xeon).", "r²SCAN+U single point with band energies, 2 runs (31 atoms, 240 k-points, spin-polarised): 3.2 min (bands at 260 k-points) and 7.0 min (bands at 45 k-points) on 16 vCPUs.", "Together these used 199 vCPU-hours."]}}